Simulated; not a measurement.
{"formula": "Ba2HoCu4O8", "space_group": "Cmmm", "property": "Bader charges", "method": {"name": "r²SCAN, with Bader's analysis of the density", "program": "our DFT code", "known_error": "In our tests on ten compounds of lanthanides with 4f in the core, our DFT code's charge on the lanthanide was 0.03 to 0.08 e higher than VASP's, and no other element's differed by more."}, "notes": ["Sites are numbered by element in the order of the structure's list, and are given only where an element's atoms differ by 0.05 e or more.", "A Bader charge is not an oxidation state: in a salt it's usually smaller, and in an alloy it also counts how the atoms share the space.", "Our own script averages the atoms' charges, and gives any maximum of the density on a bond between two like atoms of a non-metal or metalloid to those atoms.", "Electrons between the atoms, as in an electride, count as an atom's unless the density has a maximum there.", "The remaining notes are on the crystal's structure and ground state.", "Ho is calculated as trivalent, with its 4f electrons held in the core, so their moment and levels are left out. Its PAW file is pslibrary's, regenerated with an added f projector that was set by agreement with VASP.", "Without a U, r²SCAN can turn an insulating oxide or halide with moments into a metal.", "r²SCAN can give a metal moments that are too large, or that the real one lacks, and can choose the wrong order."], "values": {"mean_charges_e": {"Ba": 1.57, "Ho": 2.2, "Cu": 1.11, "O": -1.22}, "charges_of_unlike_sites_e": {"O1": -1.27, "O2": -1.27, "O3": -1.08, "O4": -1.25}, "mean_basin_volumes_Å3": {"Ba": 22.1, "Ho": 12.4, "Cu": 11.1, "O": 12.4}}, "structure": {"cell": {"a": 3.849, "b": 27.079, "c": 3.847}, "sites": [["Ba", "4i", 0, 0.1349, 0], ["Ho", "2a", 0, 0, 0], ["Cu", "4j", 0, 0.2872, 0.5], ["Cu", "4j", 0, 0.4397, 0.5], ["O", "4i", 0, 0.4478, 0], ["O", "4j", 0, 0.0519, 0.5], ["O", "4j", 0, 0.2182, 0.5], ["O", "4j", 0, 0.3545, 0.5]], "relaxed_in": "r²SCAN", "starting_structure": "a calculated one from the Materials Project"}, "ground_state": {"method": "r²SCAN", "program": "our DFT code", "energy_above_hull_meV_per_atom": 0, "magnetic_order_without_4f_moments": "antiferromagnetic"}, "run_times": {"this_property": ["Our DFT code, r²SCAN single point with Bader charges (30 atoms, 242 k-points, spin-polarised): 2.1 min on 16 vCPUs (AMD EPYC)."]}}